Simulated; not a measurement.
{"formula": "Pb5Zr4TiO15", "space_group": "Cm", "property": "quasiparticle band gap", "method": {"name": "G₀W₀ from r²SCAN with the DFT code's correction for the incomplete basis, without phonons or spin–orbit coupling, but for the values that name the coupling", "program": "The DFT code, with the basis correction from", "known_error": "In our tests on 28 compounds of Ti, V or Cr, G₀W₀ from r²SCAN with the basis correction and the self-energy's diagonal alone missed 9 measured band gaps by 0.3 eV on average (by 6% in the median) and by 0.9 at worst, and was too wide in 7 and too narrow in 2. It lay from 0.27 eV below to 2.61 eV above the 19 measured optical gaps, which excitons can lower, and differed from them by 32% in the median. Spin–orbit coupling was included in 24 of those tests."}, "notes": ["Whether the gap is direct is left open, since the calculated cell is nearly 5 copies of a smaller one, whose bands it folds together.", "For the gap with spin–orbit coupling, each band edge is moved as the coupling moves it in r²SCAN.", "Excitons absorb light below this gap: by some tens of meV in a covalent semiconductor, by up to several tenths of an eV in an oxide, and by 1 to 4 eV where molecular ions or separate groups, such as NO₂⁻ or VO₄³⁻, hold them."], "values": {"band_gap_eV": 4.48, "gap_type": null, "least_direct_gap_eV": null, "numerical_error_eV": 0.26, "quasiparticle_weight_at_valence_top": 0.77, "quasiparticle_weight_at_conduction_bottom": 0.76, "gap_between_the_same_states_in_r²SCAN_eV": 3.32, "gap_between_the_same_states_with_bare_exchange_eV": 12.7, "band_gap_with_spin_orbit_eV": 4.28}, "structure": {"cell": {"a": 5.959, "b": 5.865, "c": 20.567, "beta": 90.74}, "sites": [["Pb", "2a", 0, 0, 0], ["Pb", "2a", 0.0004, 0, 0.204], ["Pb", "2a", -0.0019, 0, 0.7963], ["Pb", "2a", -0.0017, 0, 0.408], ["Pb", "2a", 0.9945, 0, 0.5936], ["Zr", "2a", 0.4425, 0, 0.704], ["Zr", "2a", 0.4457, 0, 0.315], ["Zr", "2a", 0.4443, 0, 0.9077], ["Zr", "2a", 0.4455, 0, 0.1115], ["Ti", "2a", 0.468, 0, 0.5099], ["O", "2a", 0.3956, 0, 0.6049], ["O", "2a", 0.4003, 0, 0.0126], ["O", "2a", 0.4, 0, 0.421], ["O", "2a", 0.3993, 0, 0.8088], ["O", "2a", 0.402, 0, 0.2165], ["O", "4b", 0.1554, 0.2525, 0.5147], ["O", "4b", 0.1613, 0.2368, 0.7122], ["O", "4b", 0.1637, 0.2364, 0.1196], ["O", "4b", 0.1655, 0.2375, 0.3231], ["O", "4b", 0.1624, 0.2363, 0.9157]], "relaxed_in": "r²SCAN", "starting_structure": "a calculated one from the Materials Project"}, "ground_state": {"method": "r²SCAN", "program": "dft", "energy_above_hull_meV_per_atom": 34, "band_gap_eV": 3.32, "band_gap_with_spin_orbit_eV": 3.12, "magnetic_order": "none"}, "notes_on_the_results": {"notes": ["On 18 k-points, with the screening and the empty bands cut off at 100 eV, G₀W₀'s gap is an unconverged 4.50 eV between the final edge states. Extrapolating the mesh, from 9 and 18 points, changes that by 0.00 eV. The DFT code's own correction for the incomplete basis, taken from two further runs on that finer mesh, one without it and one with it and with the program's own choice of bands and screening cutoff, changes it by −0.01 eV. An edge lies between the mesh's points, where the correction is interpolated. The numerical error is about ±0.26 eV, mostly from the basis. The basis's share of that error isn't measured for this crystal, but is taken as 40% of the correction, and at least 0.25 eV.", "The compact d levels of Ti converge very slowly with the basis in GW, so where they form a band edge, the gap rests on the DFT code's correction for that basis, and may be off by a few tenths of an eV. Its accuracy isn't established for Ti, where the error may be larger.", "As is usual, this G₀W₀ takes only the self-energy's diagonal, and linearises the quasiparticle equation. The weights Z are from the runs without the basis correction.", "The DFT code gives the quasiparticle levels and their correction for the basis, and our own scripts extrapolate them in k-points and interpolate them onto a denser mesh of k-points."]}, "run_times": {"this_property": ["G₀W₀@r²SCAN quasiparticle energies with their ground state, 2 runs (25 atoms, 926 bands, 100 eV screening cutoff): 33 s (9 k-points) and 80 s (18 k-points) on 16 vCPUs (AMD EPYC).", "r²SCAN single point with band energies, 2 runs (25 atoms, 32 k-points): 20 s (bands at 2 k-points) and 28 s (bands at 6 k-points) on 4 vCPUs (Intel Xeon).", "G₀W₀@r²SCAN quasiparticle energies without the basis correction, with their ground state (25 atoms, 18 k-points, 926 bands, 100 eV screening cutoff): 4.5 min on 4 vCPUs (Intel Xeon).", "G₀W₀@r²SCAN quasiparticle energies with the basis correction, with their ground state (25 atoms, 18 k-points, 622 bands, 100 eV screening cutoff): 8.5 min on 4 vCPUs (Intel Xeon).", "r²SCAN+SOC single point with band energies (25 atoms, 32 k-points, with a search for the band edges over many further k-points): 4 s on one H100 GPU.", "Together these used 85 vCPU-minutes and 4 s of an H100."]}}